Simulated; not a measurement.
{"formula": "ReTe2", "space_group": "P-1", "property": "band gap", "method": {"name": "HSE06, without phonons or spin–orbit coupling, but for the values that name the coupling", "program": "dft"}, "notes": ["HSE06's band edges were sought on its k-mesh, at points where the ground state's bands lie at or near their edges, and where its own levels pointed to a narrower gap. So a place that symmetry doesn't fix is usually taken from those bands, and is only rough.", "The change that spin–orbit coupling makes to the gap is from HSE06 made self-consistent with it.", "In our tests on 16 gaps under 4 eV, HSE06 with the coupling was 0.2 eV narrower than measured on average, and it can be 1 eV narrower in an ionic crystal.", "Coordinates of k are in the reciprocal axes of the conventional cell."], "structure": {"cell": {"a": 7.047, "b": 7.173, "c": 7.476, "alpha": 71.29, "beta": 76.75, "gamma": 60.98}, "sites": [["Re", "2i", 0.0109, 0.2981, 0.0035], ["Re", "2i", 0.4241, 0.3204, 0.0112], ["Te", "2i", 0.1128, 0.359, 0.2929], ["Te", "2i", 0.1659, 0.85, 0.185], ["Te", "2i", 0.3411, 0.6799, 0.7449], ["Te", "2i", 0.3784, 0.1228, 0.7865]], "relaxed_in": "r²SCAN+rVV10", "starting_structure": "a calculated one from the Materials Project"}, "values": {"band_gap_eV": 0.88, "gap_type": "indirect", "valence_top_at": "near k = (0.3, 0.17, 0.13)", "conduction_bottom_at": "near k = (−0.27, 0.4, 0.16)", "least_direct_gap_eV": 1.25, "least_direct_gap_at": "near k = (−0.11, 0.19, 0.08)", "band_gap_with_spin_orbit_eV": 0.82, "least_direct_gap_with_spin_orbit_eV": 1.14}, "ground_state": {"method": "r²SCAN+rVV10", "program": "dft", "energy_above_hull_meV_per_atom": 60, "band_gap_eV": 0.53, "band_gap_with_spin_orbit_eV": 0.48, "magnetic_order": "none"}, "notes_on_the_results": {"on_the_method": {"known_error": "In our tests on 27 semiconductors to which it gave under 1 eV, HSE06 missed the measured gap by 0.2 eV on average."}}, "run_times": {"this_property": ["HSE06 single point with band energies (12 atoms, 60 k-points, bands at 7 k-points): 30 s on 32 vCPUs (AMD EPYC).", "HSE06 single point with band energies (12 atoms, 18 k-points, bands at 3 k-points): 39 s on 16 vCPUs (Intel Xeon).", "HSE06 single point (12 atoms, 60 k-points): 76 s on 32 vCPUs (AMD EPYC).", "HSE06+SOC single point with band energies (12 atoms, 18 k-points, bands at 3 k-points): 1.9 min on 32 vCPUs (AMD EPYC).", "Together these used 2.1 vCPU-hours."]}}